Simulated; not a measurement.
{"formula": "CsTbSiS4", "space_group": "P2_12_12_1", "property": "infrared spectrum", "method": {"name": "r²SCAN+rVV10, from the harmonic vibrations at Γ and the Born charges, with the response to a field in r²SCAN", "program": "our DFT code", "known_error": "In our tests of r²SCAN on 200 measured infrared and Raman lines of 41 crystals, half of the frequencies were within 1.6% and nine in ten within 7%, soft ones worst, but no intensity was compared with a measurement; none of those tests used our PAW files with 4f in the core."}, "notes": ["By symmetry, the optical modes are 21A, seen in Raman spectra alone; and 20B1 + 20B2 + 20B3, seen in both Raman and infrared spectra.", "Only a few kinds of bond are examined in naming a mode's motion, so it may also stretch others.", "The lines are at their harmonic, transverse frequencies. Stability away from Γ wasn't calculated. Intensities are areas, averaged over directions and for a mole of the formula as it's written. A relative one has the largest as 100, and is null where symmetry forbids the line. Brackets give the direction of the field that is absorbed. Only the main shares of the kinetic energy are given.", "The remaining notes are on the crystal's structure and ground state.", "Tb is calculated as trivalent, with its 4f electrons held in the core, so their moment and levels are left out. Its PAW file is pslibrary's, regenerated with an added f projector that was set by agreement with VASP.", "The gap in r²SCAN+rVV10 is usually too narrow, but the 4f levels that are left out, above all Pr's and Tb's, can really lie inside a wide gap, and make the real one narrower still."], "caution": "Some of these results are doubtful; see the notes after them.", "values": {"infrared_active_lines": 60, "strongest_line_cm-1": 501, "its_intensity_km_per_mol": 402, "total_intensity_km_per_mol": 2156, "highest_polar_longitudinal_frequency_cm-1": 588, "lines": [{"frequency_cm-1": 20, "symmetry": "B1 (∥ c)", "relative_intensity": 0, "raman_active": true, "kinetic_energy": "Tb 52%, S 39%"}, {"frequency_cm-1": 25, "symmetry": "A", "relative_intensity": null, "raman_active": true, "kinetic_energy": "Tb 47%, S 33%"}, {"frequency_cm-1": 31, "symmetry": "A", "relative_intensity": null, "raman_active": true, "kinetic_energy": "Cs 99%"}, {"frequency_cm-1": 38, "symmetry": "B3 (∥ a)", "relative_intensity": 2, "raman_active": true, "kinetic_energy": "Cs 69%, Tb 18%"}, {"frequency_cm-1": 40, "symmetry": "B2 (∥ b)", "relative_intensity": 0, "raman_active": true, "kinetic_energy": "Cs 99%"}, {"frequency_cm-1": 41, "symmetry": "B1 (∥ c)", "relative_intensity": 0, "raman_active": true, "kinetic_energy": "Cs 98%"}, {"frequency_cm-1": 43, "symmetry": "B1 (∥ c)", "relative_intensity": 0, "raman_active": true, "kinetic_energy": "Cs 91%"}, {"frequency_cm-1": 50, "symmetry": "B3 (∥ a)", "relative_intensity": 0, "raman_active": true, "kinetic_energy": "Tb 50%, S 30%"}, {"frequency_cm-1": 55, "symmetry": "B2 (∥ b)", "relative_intensity": 0, "raman_active": true, "kinetic_energy": "Cs 63%, Tb 25%"}, {"frequency_cm-1": 55, "symmetry": "B3 (∥ a)", "relative_intensity": 0, "raman_active": true, "kinetic_energy": "Cs 81%"}, {"frequency_cm-1": 58, "symmetry": "A", "relative_intensity": null, "raman_active": true, "kinetic_energy": "Cs 80%"}, {"frequency_cm-1": 66, "symmetry": "A", "relative_intensity": null, "raman_active": true, "kinetic_energy": "Cs 93%"}, {"frequency_cm-1": 70, "symmetry": "B3 (∥ a)", "relative_intensity": 0, "raman_active": true, "kinetic_energy": "Cs 94%"}, {"frequency_cm-1": 81, "symmetry": "B2 (∥ b)", "relative_intensity": 0, "raman_active": true, "kinetic_energy": "Cs 51%, Tb 36%"}, {"frequency_cm-1": 83, "symmetry": "A", "relative_intensity": null, "raman_active": true, "kinetic_energy": "Tb 82%, S 15%"}, {"frequency_cm-1": 85, "symmetry": "B2 (∥ b)", "relative_intensity": 0, "raman_active": true, "kinetic_energy": "Tb 49%, Cs 43%"}, {"frequency_cm-1": 86, "symmetry": "B1 (∥ c)", "relative_intensity": 8, "raman_active": true, "kinetic_energy": "Cs 62%, Tb 26%"}, {"frequency_cm-1": 88, "symmetry": "B1 (∥ c)", "relative_intensity": 0, "raman_active": true, "kinetic_energy": "Tb 83%"}, {"frequency_cm-1": 88, "symmetry": "B3 (∥ a)", "relative_intensity": 1, "raman_active": true, "kinetic_energy": "Tb 86%"}, {"frequency_cm-1": 89, "symmetry": "A", "relative_intensity": null, "raman_active": true, "kinetic_energy": "Tb 74%, S 20%"}, {"frequency_cm-1": 89, "symmetry": "B2 (∥ b)", "relative_intensity": 0, "raman_active": true, "kinetic_energy": "Tb 72%, S 19%"}, {"frequency_cm-1": 103, "symmetry": "B2 (∥ b)", "relative_intensity": 25, "raman_active": true, "kinetic_energy": "S 68%, Tb 24%", "motion": "stretches Tb–S"}, {"frequency_cm-1": 104, "symmetry": "A", "relative_intensity": null, "raman_active": true, "kinetic_energy": "S 67%, Tb 23%", "motion": "stretches Tb–S"}, {"frequency_cm-1": 128, "symmetry": "B3 (∥ a)", "relative_intensity": 0, "raman_active": true, "kinetic_energy": "S 67%, Si 21%", "motion": "shifts SiS₄ groups"}, {"frequency_cm-1": 128, "symmetry": "B1 (∥ c)", "relative_intensity": 0, "raman_active": true, "kinetic_energy": "S 67%, Si 22%", "motion": "shifts SiS₄ groups"}, {"frequency_cm-1": 136, "symmetry": "B2 (∥ b)", "relative_intensity": 4, "raman_active": true, "kinetic_energy": "S 81%"}, {"frequency_cm-1": 137, "symmetry": "A", "relative_intensity": null, "raman_active": true, "kinetic_energy": "S 81%"}, {"frequency_cm-1": 147, "symmetry": "A", "relative_intensity": null, "raman_active": true, "kinetic_energy": "S 75%, Tb 17%", "motion": "stretches Tb–S"}, {"frequency_cm-1": 147, "symmetry": "B2 (∥ b)", "relative_intensity": 0, "raman_active": true, "kinetic_energy": "S 75%, Tb 16%", "motion": "stretches Tb–S"}, {"frequency_cm-1": 149, "symmetry": "B1 (∥ c)", "relative_intensity": 5, "raman_active": true, "kinetic_energy": "S 51%, Tb 35%"}, {"frequency_cm-1": 150, "symmetry": "B3 (∥ a)", "relative_intensity": 22, "raman_active": true, "kinetic_energy": "S 75%, Tb 19%"}, {"frequency_cm-1": 152, "symmetry": "B1 (∥ c)", "relative_intensity": 3, "raman_active": true, "kinetic_energy": "S 84%", "motion": "turns SiS₄ groups"}, {"frequency_cm-1": 153, "symmetry": "B3 (∥ a)", "relative_intensity": 31, "raman_active": true, "kinetic_energy": "S 77%, Tb 17%", "motion": "stretches Tb–S"}, {"frequency_cm-1": 155, "symmetry": "B1 (∥ c)", "relative_intensity": 3, "raman_active": true, "kinetic_energy": "S 81%", "motion": "turns SiS₄ groups"}, {"frequency_cm-1": 158, "symmetry": "B2 (∥ b)", "relative_intensity": 6, "raman_active": true, "kinetic_energy": "S 73%, Si 20%"}, {"frequency_cm-1": 158, "symmetry": "A", "relative_intensity": null, "raman_active": true, "kinetic_energy": "S 72%, Si 21%"}, {"frequency_cm-1": 159, "symmetry": "B3 (∥ a)", "relative_intensity": 2, "raman_active": true, "kinetic_energy": "S 77%", "motion": "turns SiS₄ groups"}, {"frequency_cm-1": 168, "symmetry": "B1 (∥ c)", "relative_intensity": 5, "raman_active": true, "kinetic_energy": "S 60%, Tb 26%", "motion": "stretches Tb–S"}, {"frequency_cm-1": 173, "symmetry": "B3 (∥ a)", "relative_intensity": 15, "raman_active": true, "kinetic_energy": "S 47%, Tb 29%, Si 23%"}, {"frequency_cm-1": 177, "symmetry": "A", "relative_intensity": null, "raman_active": true, "kinetic_energy": "S 72%, Tb 16%", "motion": "stretches Tb–S"}, {"frequency_cm-1": 177, "symmetry": "B2 (∥ b)", "relative_intensity": 7, "raman_active": true, "kinetic_energy": "S 72%, Tb 16%", "motion": "stretches Tb–S"}, {"frequency_cm-1": 188, "symmetry": "A", "relative_intensity": null, "raman_active": true, "kinetic_energy": "S 89%", "motion": "turns SiS₄ groups"}, {"frequency_cm-1": 189, "symmetry": "B2 (∥ b)", "relative_intensity": 5, "raman_active": true, "kinetic_energy": "S 89%", "motion": "turns SiS₄ groups"}, {"frequency_cm-1": 193, "symmetry": "B3 (∥ a)", "relative_intensity": 0, "raman_active": true, "kinetic_energy": "S 99%", "motion": "turns SiS₄ groups"}, {"frequency_cm-1": 194, "symmetry": "B1 (∥ c)", "relative_intensity": 0, "raman_active": true, "kinetic_energy": "S 99%", "motion": "turns SiS₄ groups"}, {"frequency_cm-1": 207, "symmetry": "A", "relative_intensity": null, "raman_active": true, "kinetic_energy": "S 93%", "motion": "bends SiS₄ groups"}, {"frequency_cm-1": 208, "symmetry": "B2 (∥ b)", "relative_intensity": 4, "raman_active": true, "kinetic_energy": "S 93%", "motion": "bends SiS₄ groups"}, {"frequency_cm-1": 225, "symmetry": "B1 (∥ c)", "relative_intensity": 0, "raman_active": true, "kinetic_energy": "S 96%", "motion": "bends SiS₄ groups"}, {"frequency_cm-1": 225, "symmetry": "B3 (∥ a)", "relative_intensity": 2, "raman_active": true, "kinetic_energy": "S 96%", "motion": "bends SiS₄ groups"}, {"frequency_cm-1": 228, "symmetry": "A", "relative_intensity": null, "raman_active": true, "kinetic_energy": "S 90%", "motion": "bends SiS₄ groups"}, {"frequency_cm-1": 228, "symmetry": "B2 (∥ b)", "relative_intensity": 12, "raman_active": true, "kinetic_energy": "S 90%", "motion": "bends SiS₄ groups"}, {"frequency_cm-1": 240, "symmetry": "B3 (∥ a)", "relative_intensity": 0, "raman_active": true, "kinetic_energy": "S 89%", "motion": "bends SiS₄ groups"}, {"frequency_cm-1": 241, "symmetry": "B1 (∥ c)", "relative_intensity": 0, "raman_active": true, "kinetic_energy": "S 89%", "motion": "bends SiS₄ groups"}, {"frequency_cm-1": 252, "symmetry": "A", "relative_intensity": null, "raman_active": true, "kinetic_energy": "S 94%", "motion": "bends SiS₄ groups"}, {"frequency_cm-1": 253, "symmetry": "B2 (∥ b)", "relative_intensity": 8, "raman_active": true, "kinetic_energy": "S 94%", "motion": "bends SiS₄ groups"}, {"frequency_cm-1": 264, "symmetry": "B1 (∥ c)", "relative_intensity": 9, "raman_active": true, "kinetic_energy": "S 90%", "motion": "bends SiS₄ groups"}, {"frequency_cm-1": 268, "symmetry": "B3 (∥ a)", "relative_intensity": 3, "raman_active": true, "kinetic_energy": "S 92%", "motion": "bends SiS₄ groups"}, {"frequency_cm-1": 276, "symmetry": "A", "relative_intensity": null, "raman_active": true, "kinetic_energy": "S 90%", "motion": "bends SiS₄ groups"}, {"frequency_cm-1": 276, "symmetry": "B2 (∥ b)", "relative_intensity": 8, "raman_active": true, "kinetic_energy": "S 90%", "motion": "bends SiS₄ groups"}, {"frequency_cm-1": 279, "symmetry": "B1 (∥ c)", "relative_intensity": 0, "raman_active": true, "kinetic_energy": "S 91%", "motion": "bends SiS₄ groups"}, {"frequency_cm-1": 279, "symmetry": "B3 (∥ a)", "relative_intensity": 33, "raman_active": true, "kinetic_energy": "S 90%", "motion": "bends SiS₄ groups"}, {"frequency_cm-1": 293, "symmetry": "A", "relative_intensity": null, "raman_active": true, "kinetic_energy": "S 90%", "motion": "bends SiS₄ groups"}, {"frequency_cm-1": 294, "symmetry": "B2 (∥ b)", "relative_intensity": 0, "raman_active": true, "kinetic_energy": "S 90%", "motion": "bends SiS₄ groups"}, {"frequency_cm-1": 298, "symmetry": "B1 (∥ c)", "relative_intensity": 8, "raman_active": true, "kinetic_energy": "S 89%", "motion": "bends SiS₄ groups"}, {"frequency_cm-1": 301, "symmetry": "B3 (∥ a)", "relative_intensity": 7, "raman_active": true, "kinetic_energy": "S 89%", "motion": "bends SiS₄ groups"}, {"frequency_cm-1": 407, "symmetry": "A", "relative_intensity": null, "raman_active": true, "kinetic_energy": "S 100%", "motion": "stretches Si–S symmetrically"}, {"frequency_cm-1": 407, "symmetry": "B2 (∥ b)", "relative_intensity": 0, "raman_active": true, "kinetic_energy": "S 100%", "motion": "stretches Si–S symmetrically"}, {"frequency_cm-1": 409, "symmetry": "B1 (∥ c)", "relative_intensity": 0, "raman_active": true, "kinetic_energy": "S 100%", "motion": "stretches Si–S symmetrically"}, {"frequency_cm-1": 409, "symmetry": "B3 (∥ a)", "relative_intensity": 0, "raman_active": true, "kinetic_energy": "S 100%", "motion": "stretches Si–S symmetrically"}, {"frequency_cm-1": 501, "symmetry": "A", "relative_intensity": null, "raman_active": true, "kinetic_energy": "Si 61%, S 39%", "motion": "stretches Si–S antisymmetrically"}, {"frequency_cm-1": 501, "symmetry": "B2 (∥ b)", "relative_intensity": 100, "raman_active": true, "kinetic_energy": "Si 61%, S 39%", "motion": "stretches Si–S antisymmetrically"}, {"frequency_cm-1": 504, "symmetry": "B1 (∥ c)", "relative_intensity": 4, "raman_active": true, "kinetic_energy": "Si 61%, S 39%", "motion": "stretches Si–S antisymmetrically"}, {"frequency_cm-1": 504, "symmetry": "B3 (∥ a)", "relative_intensity": 0, "raman_active": true, "kinetic_energy": "Si 61%, S 39%", "motion": "stretches Si–S antisymmetrically"}, {"frequency_cm-1": 536, "symmetry": "A", "relative_intensity": null, "raman_active": true, "kinetic_energy": "Si 63%, S 37%", "motion": "stretches Si–S antisymmetrically"}, {"frequency_cm-1": 537, "symmetry": "B2 (∥ b)", "relative_intensity": 7, "raman_active": true, "kinetic_energy": "Si 63%, S 37%", "motion": "stretches Si–S antisymmetrically"}, {"frequency_cm-1": 544, "symmetry": "B1 (∥ c)", "relative_intensity": 24, "raman_active": true, "kinetic_energy": "Si 62%, S 37%", "motion": "stretches Si–S antisymmetrically"}, {"frequency_cm-1": 547, "symmetry": "B3 (∥ a)", "relative_intensity": 90, "raman_active": true, "kinetic_energy": "Si 63%, S 36%", "motion": "stretches Si–S antisymmetrically"}, {"frequency_cm-1": 563, "symmetry": "A", "relative_intensity": null, "raman_active": true, "kinetic_energy": "Si 66%, S 34%", "motion": "stretches Si–S antisymmetrically"}, {"frequency_cm-1": 565, "symmetry": "B1 (∥ c)", "relative_intensity": 30, "raman_active": true, "kinetic_energy": "Si 66%, S 34%", "motion": "stretches Si–S antisymmetrically"}, {"frequency_cm-1": 568, "symmetry": "B2 (∥ b)", "relative_intensity": 1, "raman_active": true, "kinetic_energy": "Si 66%, S 34%", "motion": "stretches Si–S antisymmetrically"}, {"frequency_cm-1": 571, "symmetry": "B3 (∥ a)", "relative_intensity": 37, "raman_active": true, "kinetic_energy": "Si 63%, S 36%", "motion": "stretches Si–S antisymmetrically"}]}, "structure": {"cell": {"a": 6.318, "b": 6.667, "c": 17.575}, "sites": [["Cs", "4a", -0.0016, 0.01, 0.0315], ["Tb", "4a", 0.2072, 0.5177, 0.7281], ["Si", "4a", 0.2102, 0.0196, 0.3337], ["S", "4a", 0.0547, 0.5153, 0.0945], ["S", "4a", 0.0666, 0.7477, 0.8544], ["S", "4a", 0.1043, 0.246, 0.8456], ["S", "4a", 0.111, 0.0722, 0.2202]], "relaxed_in": "r²SCAN+rVV10", "starting_structure": "a measured one from the Crystallography Open Database"}, "ground_state": {"method": "r²SCAN+rVV10", "program": "our DFT code", "energy_above_hull_meV_per_atom": 0, "magnetic_order_without_4f_moments": "none"}, "notes_on_the_results": {"notes": ["The second strongest line, at 547 cm⁻¹, is 90% as strong as the strongest, so a small error could make them change places.", "The Born charges, as means over directions and each element's atoms, are 1.44 for Cs, 3.36 for Tb, 2.36 for Si and −1.79 for S. A line's dipole needn't follow from the mean Born charges, since their principal values run from 1.16 to 1.90 for Cs, from 2.20 to 4.28 for Tb, from 1.50 to 3.04 for Si and from −2.44 to −1.13 for S."]}, "run_times": {"this_property": ["Our DFT code, r²SCAN+rVV10 finite-difference Γ-point phonons with their ground state (28 atoms, 12 k-points): 45 min on 16 vCPUs (AMD EPYC).", "Our DFT code, r²SCAN DFPT permittivity and Born charges with their ground state (28 atoms, 12 k-points, 72-point k-mesh for the field's response in a reduced basis): 6.3 min on 16 vCPUs (AMD EPYC).", "Together these used 14 vCPU-hours."]}}